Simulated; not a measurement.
{"material": "amorphous Sb₅₀As₁₆Te₃₄", "family": "selector and phase-change alloys", "design": {"base": "Sb", "second": "Te", "second_percent": 34, "third": "As", "third_percent": 16, "fourth": null, "fourth_percent": 0}, "nominal_atomic_percent": {"As": 16.0, "Sb": 50.0, "Te": 34.0}, "method": "One cell of this glass, which learned potentials quenched from the melt and DFT then relaxed. One cell's values scatter about the glass's. The melts were cooled under a load, which was chosen to bring six trial glasses near their measured densities. So fast a quench leaves more disorder than a real glass has, and the composition may really crystallise or unmix. The cells were relaxed in r²SCAN+rVV10 at one k-point, without spin, first by VASP and then more tightly by our DFT code, which moved this cell's atoms by up to 0.57 Å. The density, the neighbours, the spectrum and HSE06's levels are our DFT code's, of the cells as it left them. The moduli, the formation energy and any dielectric constant are VASP's, of the cells as VASP had left them. A cell counts as relaxed if no force is over 0.15 eV/Å. A learned potential proposes how the ions follow a strain or a field, and directions in which it slides are pinned. That can leave one cell's modulus a fifth too high. The moduli are Voigt's averages, an upper bound. Neighbours are counted within 0.4 Å of the sum of their covalent radii but not across four-membered rings, and their means are over the atoms. The mean bond length averages each kind of bond's median. The formation energy is from the elements' crystals and molecules, whose runs had their own cutoff and k-meshes, with no correction. The electrons' responses are plain r²SCAN's. The spectrum is our DFT code's, of independent electrons on a 2×2×2 mesh, with the empty bands raised by HSE06's shift. Tauc's line is fitted where α is 100,000 to 400,000 per cm. The index is at 1550 nm, from that spectrum alone. The index leaves out the defects' absorption, below the Tauc gap or under 0.25 eV in r²SCAN. A nearly gapless cell's index can be a fifth from the others'. In plain r²SCAN this cell's gap is 0.40 eV at Γ, but 0.26 eV on the spectrum's mesh, so a gap at Γ overstates its band gap.", "check_against_measurements": {"summary": "Against measurements on chalcogenide films and glasses, this method's mean error, and its root-mean-square error in a change, were: density 3% low and 4% (32 cases, and 1 with no value); Young's modulus 14% low and 20% (32 cases); index 7% high and 11% (18 cases); dielectric constant κ 4% high and 24% (8 cases, and 2 with no value); Tauc gap 22% low and 29% (27 cases). Over amorphous materials of all sorts, they were 1% high and 2% for 50 bond lengths, and 1% high and 13% for 53 coordination numbers. Between like materials the Tauc gap did no better than predicting no change. There were too few cases to judge dielectric constant κ. No formation energy or thermal conductivity was compared. The check didn't have our DFT code's relaxation, spectra and levels, so the errors with those are untested.", "properties": {"density": {"bar": "met", "least_change_taken_as_resolved": "10%"}, "Young's modulus": {"bar": "missed, with an error in a change of 20%, against a bar of 13% and 44% for predicting no change", "least_change_taken_as_resolved": "22%"}, "refractive index": {"bar": "missed, with an error in a change of 11%, against a bar of 3.5% and 22% for predicting no change", "least_change_taken_as_resolved": "13%"}, "mean bond length": {"bar": "missed, with an error in a change of 2.7% among films, against a bar of 2% and 22% for predicting no change", "least_change_taken_as_resolved": "4%"}, "mean coordination number": {"bar": "missed, with an error in a change of 13% (15% among films), against a bar of 10% and 69% for predicting no change", "least_change_taken_as_resolved": "17%"}}, "failed": {"Tauc gap, between like materials": "an error in a change of 29%, against a bar of 9% and 24% for predicting no change"}}, "atoms_in_the_cell": {"As": 16, "Sb": 50, "Te": 34}, "density_g_per_cm3": 5.937, "youngs_modulus_gpa": null, "mean_coordination": 2.78, "mean_bond_length_angstrom": 2.829, "formation_energy_ev_per_atom": 0.069, "refractive_index": 5.742, "tauc_gap_ev": 0.29, "bulk_modulus_gpa": null, "shear_modulus_gpa": null, "hse06_gap_between_levels_at_gamma_ev": 0.603, "failures": ["It gave no response to a field. As VASP had left it, its gap in r²SCAN is under 0.25 eV, which is too narrow for a finite field."], "structure_from_the_learned_potential": {"cubic_cell_side_angstrom": 14.598, "positions_angstrom": {"As": [[7.266, 4.375, 9.576], [0.295, 6.353, 0.101], [6.29, 5.887, 11.28], [8.464, 10.3, 0.197], [8.991, 2.823, 7.056], [5.732, 4.919, 6.824], [6.535, 8.365, 3.859], [9.208, 6.497, 5.099], [7.053, 6.887, 1.988], [9.052, 12.66, 13.965], [10.583, 8.328, 2.425], [3.539, 10.077, 11.416], [3.62, 13.113, 2.358], [9.32, 6.23, 2.651], [4.941, 7.3, 9.806], [14.222, 14.405, 11.591]], "Sb": [[5.87, 4.535, 2.679], [10.963, 0.862, 1.702], [3.487, 7.886, 12.942], [2.443, 12.011, 0.168], [7.085, 0.526, 8.206], [0.299, 12.971, 2.615], [10.776, 8.868, 14.383], [1.72, 0.252, 13.282], [8.84, 10.491, 7.925], [13.314, 6.732, 2.211], [11.763, 5.837, 5.469], [1.958, 3.283, 6.368], [10.739, 0.374, 13.491], [6.305, 7.518, 7.519], [6.827, 14.098, 14.577], [8.095, 1.217, 1.992], [0.819, 12.783, 9.869], [1.845, 3.29, 1.935], [7.703, 13.991, 5.622], [14.435, 2.611, 10.534], [4.735, 11.938, 12.972], [11.734, 12.288, 5.009], [1.506, 6.286, 11.34], [1.902, 3.252, 12.47], [2.417, 1.195, 4.382], [5.385, 12.745, 8.619], [1.704, 9.065, 0.322], [4.722, 1.976, 7.105], [3.266, 5.346, 8.984], [12.196, 2.959, 12.345], [9.012, 13.192, 11.336], [1.092, 8.618, 9.33], [12.803, 11.698, 8.819], [11.25, 4.169, 7.824], [13.676, 7.559, 12.692], [1.157, 1.085, 8.249], [11.9, 5.761, 11.346], [8.635, 3.128, 11.589], [8.592, 10.064, 3.158], [7.773, 4.259, 5.21], [8.127, 7.829, 11.529], [0.046, 9.156, 3.099], [5.17, 3.129, 13.587], [13.596, 8.732, 5.847], [0.411, 4.958, 3.897], [12.812, 13.005, 13.355], [3.856, 8.639, 6.237], [12.573, 3.368, 4.166], [14.458, 3.74, 14.444], [4.82, 9.706, 2.293]], "Te": [[13.985, 5.176, 9.243], [6.542, 11.037, 6.356], [2.96, 10.582, 8.133], [1.342, 7.206, 6.744], [14.396, 11.436, 6.197], [3.05, 14.0, 6.634], [13.034, 0.864, 7.609], [9.831, 13.147, 7.471], [6.207, 12.544, 2.385], [4.174, 1.15, 0.664], [7.05, 11.245, 10.459], [3.8, 5.165, 0.657], [13.786, 0.126, 4.594], [9.336, 6.1, 8.835], [9.618, 13.009, 2.911], [4.046, 5.48, 4.866], [10.663, 1.878, 10.059], [2.757, 7.655, 2.605], [9.94, 1.267, 5.209], [6.867, 0.941, 11.793], [10.448, 9.668, 5.557], [3.754, 13.877, 11.119], [5.311, 1.516, 4.262], [12.836, 8.829, 9.118], [9.647, 6.41, 13.479], [12.623, 11.199, 2.341], [3.346, 11.221, 4.191], [11.336, 11.306, 11.461], [4.47, 3.07, 10.043], [7.711, 3.568, 0.406], [14.371, 0.54, 0.88], [6.493, 8.992, 13.639], [11.549, 3.785, 1.581], [0.972, 10.595, 11.755]]}}, "structure_relaxed_by_dft": {"cubic_cell_side_angstrom": 14.815, "positions_angstrom": {"As": [[7.066, 4.242, 9.792], [0.196, 6.567, 14.791], [6.062, 5.759, 11.483], [8.292, 10.326, 0.071], [8.932, 2.951, 7.172], [5.685, 4.952, 6.74], [6.619, 8.469, 3.738], [9.148, 6.572, 5.116], [7.024, 6.905, 1.911], [9.341, 12.911, 14.257], [10.523, 8.288, 2.431], [3.253, 10.272, 11.762], [3.865, 13.302, 2.537], [9.277, 6.173, 2.665], [4.684, 7.056, 9.876], [14.238, 14.703, 11.685]], "Sb": [[5.744, 4.631, 2.607], [11.013, 1.001, 1.877], [3.286, 7.995, 13.142], [2.635, 12.085, 0.435], [7.402, 0.905, 8.214], [0.494, 13.146, 2.532], [10.6, 8.9, 14.63], [1.644, 0.324, 13.315], [9.594, 10.674, 7.941], [13.461, 6.977, 2.101], [11.75, 6.105, 5.501], [2.0, 3.403, 6.58], [10.862, 0.347, 13.895], [6.323, 7.355, 7.811], [7.039, 14.19, 0.049], [8.121, 1.244, 1.978], [0.742, 12.943, 10.183], [1.624, 3.425, 1.912], [8.177, 14.334, 5.715], [14.471, 2.697, 10.633], [4.714, 12.044, 13.174], [12.049, 12.599, 4.927], [1.203, 6.738, 11.41], [1.809, 3.162, 12.542], [2.608, 1.306, 4.521], [6.054, 12.531, 8.544], [1.67, 9.195, 0.384], [4.887, 1.948, 7.169], [3.045, 4.99, 9.14], [12.289, 3.031, 12.515], [9.29, 13.373, 11.607], [1.163, 8.952, 9.521], [13.079, 11.801, 8.944], [11.285, 4.507, 7.89], [13.672, 7.722, 12.801], [1.456, 1.16, 8.463], [11.913, 5.8, 11.494], [8.651, 3.155, 11.715], [8.544, 10.089, 2.816], [7.748, 4.266, 5.158], [7.929, 7.688, 11.747], [0.009, 9.347, 3.165], [5.222, 2.896, 13.774], [13.75, 8.956, 5.934], [0.339, 5.298, 3.77], [13.007, 13.278, 13.59], [4.2, 8.796, 6.443], [12.72, 3.72, 4.117], [14.591, 3.945, 14.534], [4.816, 9.843, 2.337]], "Te": [[13.861, 5.282, 9.266], [7.244, 11.079, 6.362], [3.864, 10.75, 8.552], [1.82, 7.366, 7.22], [0.037, 11.477, 6.516], [3.11, 14.314, 6.734], [13.706, 0.608, 7.436], [10.304, 13.399, 7.443], [6.427, 12.707, 2.517], [4.091, 1.009, 0.648], [7.578, 11.25, 10.611], [3.661, 5.038, 0.583], [14.242, 0.426, 4.696], [9.604, 6.427, 9.052], [9.892, 13.279, 3.18], [3.959, 5.642, 4.87], [10.715, 2.042, 10.187], [2.847, 7.792, 2.573], [10.284, 1.484, 5.421], [7.002, 0.908, 12.125], [10.992, 9.908, 5.426], [3.747, 14.057, 11.449], [5.514, 1.584, 4.432], [13.142, 8.976, 9.285], [9.619, 6.421, 13.668], [13.004, 11.452, 2.243], [3.565, 11.362, 4.359], [11.551, 11.55, 11.704], [4.718, 2.924, 10.213], [7.669, 3.58, 0.438], [14.473, 0.496, 1.054], [6.312, 8.819, 13.873], [11.748, 3.959, 1.485], [0.799, 11.027, 12.31]]}}, "structure_as_vasp_had_left_it": {"cubic_cell_side_angstrom": 14.767, "positions_angstrom": {"As": [[7.153, 4.314, 9.709], [0.238, 6.47, 14.738], [6.192, 5.836, 11.427], [8.32, 10.326, 0.109], [8.966, 2.967, 7.164], [5.674, 4.972, 6.79], [6.624, 8.506, 3.794], [9.157, 6.65, 5.116], [7.034, 6.942, 1.953], [9.292, 12.836, 14.212], [10.584, 8.358, 2.466], [3.464, 10.116, 11.741], [3.767, 13.278, 2.471], [9.316, 6.24, 2.677], [4.837, 7.216, 9.868], [14.213, 14.547, 11.626]], "Sb": [[5.819, 4.621, 2.658], [11.026, 0.946, 1.839], [3.358, 7.827, 13.146], [2.572, 12.065, 0.357], [7.232, 0.665, 8.318], [0.441, 13.067, 2.582], [10.666, 8.954, 14.6], [1.621, 0.288, 13.265], [9.127, 10.609, 7.959], [13.426, 6.912, 2.078], [11.734, 6.078, 5.507], [2.016, 3.355, 6.504], [10.959, 0.229, 13.809], [6.37, 7.427, 7.707], [7.007, 14.184, 0.039], [8.141, 1.287, 1.968], [0.823, 12.858, 10.062], [1.638, 3.362, 1.932], [7.951, 14.261, 5.754], [14.419, 2.689, 10.59], [4.778, 11.978, 13.179], [11.871, 12.506, 4.989], [1.319, 6.495, 11.325], [1.814, 3.135, 12.51], [2.577, 1.28, 4.475], [5.67, 12.836, 8.773], [1.699, 9.175, 0.37], [4.802, 1.862, 7.22], [3.219, 5.174, 9.075], [12.22, 3.032, 12.481], [9.263, 13.342, 11.572], [1.167, 8.768, 9.414], [13.048, 11.783, 8.871], [11.186, 4.429, 7.838], [13.724, 7.63, 12.737], [1.396, 1.126, 8.424], [11.906, 5.806, 11.416], [8.704, 3.211, 11.659], [8.57, 10.138, 2.874], [7.785, 4.336, 5.202], [8.017, 7.808, 11.715], [0.069, 9.292, 3.071], [5.291, 2.993, 13.73], [13.762, 8.931, 5.924], [0.335, 5.21, 3.802], [13.048, 13.046, 13.508], [4.111, 8.872, 6.455], [12.643, 3.662, 4.132], [14.524, 3.874, 14.492], [4.813, 9.817, 2.337]], "Te": [[13.946, 5.248, 9.255], [6.83, 11.194, 6.41], [3.509, 10.672, 8.591], [1.682, 7.333, 6.955], [14.748, 11.521, 6.375], [3.007, 14.168, 6.718], [13.581, 0.62, 7.386], [10.092, 13.281, 7.473], [6.332, 12.671, 2.496], [4.168, 1.056, 0.622], [7.349, 11.34, 10.6], [3.678, 5.047, 0.654], [14.218, 0.475, 4.645], [9.5, 6.378, 9.012], [9.79, 13.282, 3.139], [3.999, 5.603, 4.84], [10.695, 1.975, 10.116], [2.805, 7.742, 2.619], [10.158, 1.405, 5.419], [7.034, 0.964, 12.103], [10.864, 9.854, 5.543], [3.855, 13.925, 11.315], [5.554, 1.59, 4.504], [13.042, 8.936, 9.116], [9.679, 6.47, 13.623], [12.902, 11.398, 2.297], [3.441, 11.328, 4.295], [11.492, 11.412, 11.619], [4.717, 3.07, 10.234], [7.772, 3.636, 0.411], [14.488, 0.434, 0.93], [6.324, 8.782, 13.853], [11.727, 3.945, 1.474], [0.924, 10.748, 12.033]]}}, "notes_on_the_results": {"why_null": "Values of youngs_modulus_gpa, bulk_modulus_gpa and shear_modulus_gpa that aren't known to be sound are left out."}, "run_times": ["melt and quench on a learned NEP in LAMMPS, and an anneal on PET-MAD-S 1.6, 6 runs (100 atoms): 983 to 1,338 s each on 4 vCPUs (AMD EPYC).", "r²SCAN+rVV10 relaxation in our DFT code, 6 runs (100 atoms): 131 to 467 s each on 8 vCPUs (Intel Xeon).", "r²SCAN optical spectrum and HSE06 levels in our DFT code, 6 runs (100 atoms): 124 to 276 s each on 16 vCPUs (AMD EPYC, Intel Xeon)."]}